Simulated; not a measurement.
{"formula": "RbBe2(BO3)F2", "space_group": "R-3c", "property": "vacancy", "of": {"defect": "Rb vacancy", "charge": 0}, "method": {"name": "r²SCAN supercell, relaxed in a fixed cell", "program": "dft", "known_error": "In 25 pure metals the vacancy's energy was 0.3 eV from the measured one on average and up to 1.1 eV off, and five vacancies other than O's in compounds with a gap were 0.2 to 1.1 eV too low; no alloy or metallic compound was checked, and of magnetic compounds only two oxides, whose O vacancies were 0.3 and 0.9 eV too high."}, "notes": ["It is in a supercell of 126 atoms that repeats every 11.8 Å.", "In the compound the chemical potential of Rb is at most its element's, and wherever it is lower, the vacancy costs less by as much.", "Only the neutral defect was calculated, though in a crystal with a gap a charged one may cost less.", "The remaining notes are on the crystal's structure and ground state.", "The gap in r²SCAN is typically 20 to 30% too narrow, by our tests."], "caution": "Some of these results are doubtful; see the notes after them.", "values": {"formation_energy_with_its_atom_put_in_its_element_eV": 6.91, "the_same_with_no_atom_moved_eV": 7.29, "element_as": "bcc Rb (space group Im-3m)", "change_of_net_moment_muB": null}, "structure": {"cell": {"a": 4.442, "c": 39.535}, "sites": [["Rb", "6b", 0, 0, 0], ["Be", "12c", 0, 0, 0.0976], ["B", "6a", 0, 0, 0.25], ["O", "18e", 0.3087, 0, 0.25], ["F", "12c", 0, 0, 0.1362]], "relaxed_in": "r²SCAN", "starting_structure": "a calculated one from the Open Quantum Materials Database"}, "ground_state": {"method": "r²SCAN", "program": "dft", "energy_above_hull_meV_per_atom": 0, "magnetic_order": "none"}, "notes_on_the_results": {"notes": ["Relaxing moves the nearest atoms: 6 F by 0.20 Å outwards on average.", "It has no moment in this cell, where both spins share an odd number of electrons equally, though a lone vacancy would have at least one unpaired. The crystal's gap in r²SCAN is 6.74 eV, and the vacancy leaves 1.0 holes in the valence band or near it. Electrons or holes crowd the band of so small a cell, and an estimate of that, 0.12 eV, has been taken off the energy. Even so, the vacancy's energy can lie 0.5 eV from a lone one's.", "Many real oxides, nitrides and halides trap a hole on one or two anions beside a cation's vacancy, and a functional without exact exchange tends to spread it. So such a vacancy's empty levels may lie much deeper in the gap, and nothing here shows that it is a shallow acceptor.", "A learned potential (PET-OMat) gave DFT its first guess, and found no other low minimum by pushing the atoms around this vacancy."]}, "run_times": {"this_property": ["The learned potential PET-OMat, relaxations of a supercell with a vacancy (125 atoms, 1 defect position): 1.9 min on 16 vCPUs (Intel Xeon).", "r²SCAN relaxation in a fixed cell, 2 runs (4 k-points, 5 steps): 21 s (125 atoms) and 21 s (126 atoms) on 16 vCPUs (AMD EPYC).", "r²SCAN single point, 4 runs (125 atoms): from 18 s (4 k-points) to 30 s (4 k-points, spin-polarised) on 16 vCPUs, summing to 1.8 min.", "r²SCAN single point, 2 runs (18 atoms): 12 s (28 k-points) and 27 s (84 k-points) on 4 vCPUs (Intel Xeon).", "Together these used 72 vCPU-minutes.", "Its runs, timed or not, include those on the perfect crystal, but not any shared ones behind its element's energy."]}}